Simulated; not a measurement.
{"formula": "CuFeAlO4", "space_group": "P2_1", "property": "orbital make-up of the electronic states", "method": {"name": "r²SCAN+U (U = 3 eV on Cu and 2.5 eV on Fe), with Löwdin's projections of the states", "program": "our DFT code", "known_error": "In our tests on eleven compounds of Cr to Ni, VASP's U, which acts on other orbitals than our DFT code's, gave the d states 1 to 9 points more of the valence edge, in one made the lowest empty state another band's, and moved the d states' centre up by up to 0.4 eV and the anion's p down by up to 0.6 in the five where those were compared, while another choice of orbitals often changes a share by 10 to 60% of itself."}, "notes": ["Our DFT code projects the states on free atoms' orbitals, made orthogonal by Löwdin's method, and our own script averages over energy, so counts and shares are approximate.", "A shell's centre is the mean energy of the middle 80% of its filled states, over all its element's atoms, and its marks are the means around their 10% and 90% points. Its count includes its share of the bonds, so a formally empty shell has one too.", "What a shell has below the lowest energy that is counted, as in the 2s bands of N, O and F, is left out, so its count can be short.", "Energies are from the valence-band top, and states are counted down to −12 eV. A shell may have gaps between its marks, so its centre is a mean and needn't be a level. Weight in a distant band can pull a mark far out, and the centre too.", "The U lowers the filled states of the shell that it acts on and raises the empty ones, so these figures depend on its size.", "The shares of the highest filled and the lowest empty state are means over any states that are degenerate with them. Those within 0.3 eV can differ, since a flatter band nearby can outweigh that state.", "The rest of the states lies in shells that aren't named, such as most elements' outer s, or in no orbital, as between the atoms. Most metals' empty p shells aren't projected on, so their neighbours' counts and shares take in part of that weight.", "The remaining notes are on the crystal's structure and ground state.", "In our tests on ten oxides and oxychlorides of divalent Cu, the gap in r²SCAN with a U missed measured ones by 0.4 eV on average, and was from 1.0 too narrow to 0.4 too wide.", "r²SCAN+U can choose the wrong magnetic order, or give one to a crystal that really has none.", "Where Cu is beyond divalent, the gap and the moments can be false: r²SCAN with a U gave both to LaCuO₃, whose films are paramagnetic metals (Wang et al., arXiv:2504.07369, 2025).", "With a U, an order of the d orbitals can distort a crystal far more than it really does."], "caution": "The crystal's structure or ground state is in some doubt; see the notes after the results.", "values": {"filled_shells": {"Cu 3d": {"electrons_per_atom": 9.2, "centre_eV": -3.42, "lower_mark_eV": -5.7, "upper_mark_eV": -1.1}, "Fe 3d": {"electrons_per_atom": 5.7, "centre_eV": -5.77, "lower_mark_eV": -7.3, "upper_mark_eV": -1.9}, "Al 3p": {"electrons_per_atom": 0.6, "centre_eV": -4.72, "lower_mark_eV": -6.8, "upper_mark_eV": -2.3}, "O 2p": {"electrons_per_atom": 5.2, "centre_eV": -3.37, "lower_mark_eV": -6.3, "upper_mark_eV": -1.0}}, "shares_within_0.3_eV_of_the_valence_band_top_percent": {"O 2p": 57, "Cu 3d": 33, "Fe 3d": 6, "the rest": 3}, "shares_within_0.3_eV_of_the_conduction_band_bottom_percent": {"Cu 3d": 58, "O 2p": 23, "Fe 3d": 14, "Al 3p": 1, "the rest": 5}, "shares_of_the_highest_filled_state_percent": {"O 2p": 58, "Cu 3d": 34, "Fe 3d": 5, "the rest": 3}, "shares_of_the_lowest_empty_state_percent": {"Cu 3d": 57, "Fe 3d": 19, "O 2p": 18, "the rest": 6}}, "structure": {"cell": {"a": 5.736, "b": 8.401, "c": 5.776, "beta": 90.87}, "sites": [["Cu", "2a", 0.002, 0, 0.2526], ["Cu", "2a", 0.2479, 0.7442, 0.5013], ["Fe", "2a", 0.2481, 0.1211, 0.7526], ["Fe", "2a", 0.2586, 0.3762, 0.2438], ["Al", "2a", 0.2493, 0.7491, 0.0009], ["Al", "2a", 0.4975, 0.497, 0.7493], ["O", "2a", 0.0158, 0.7624, 0.7768], ["O", "2a", 0.0335, 0.7336, 0.2424], ["O", "2a", 0.2603, 0.4915, 0.5244], ["O", "2a", 0.2635, 0.5181, 0.9791], ["O", "2a", 0.2637, 0.9818, 0.0193], ["O", "2a", 0.2672, 0.0043, 0.4737], ["O", "2a", 0.4765, 0.7323, 0.7577], ["O", "2a", 0.4951, 0.767, 0.2247]], "relaxed_in": "r²SCAN+U (U = 3 eV on Cu and 2.5 eV on Fe)", "starting_structure": "a calculated one from the Open Quantum Materials Database"}, "ground_state": {"method": "r²SCAN+U", "program": "our DFT code", "energy_above_hull_meV_per_atom": 40, "magnetic_order": "antiferromagnetic"}, "notes_on_the_results": {"notes": ["The remaining notes are on the crystal's structure and ground state.", "The crystal's relaxation began in space group P4_122 with 28 atoms in the primitive cell, and didn't keep that symmetry.", "The electrons with a U may settle in several states, and this is the lowest that a search found in this cell."]}, "run_times": {"this_property": ["Our DFT code, r²SCAN+U single point with density of states (56 atoms, 45 k-points, 350-point k-mesh for the density of states, spin-polarised): 16 min on 16 vCPUs (AMD EPYC)."]}}